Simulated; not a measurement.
{"formula": "C16H12MnN8", "space_group": "C2/c", "property": "effective masses", "method": {"name": "r²SCAN+rVV10 without spin–orbit coupling or phonons, as the bare bands' conductivity masses, averaged over each edge's carriers at 300 K", "program": "The DFT code and BoltzTraP2 26.3.1"}, "notes": ["A carrier's mass is the harmonic mean over directions.", "The distance to the next band is the least at one k-point, among the states within 0.1 eV of the edge.", "The moments are held in their order, which a real crystal may have lost at 300 K. Another order, even of nearly the same energy, can halve or double a heavy mass.", "Values are capped at 50 mₑ. A heavier mass is only rough, and the interpolation's noise can make it far too light.", "Coordinates of k are in the reciprocal axes of the conventional cell.", "The remaining notes are on the crystal's structure and ground state.", "Without a U, the gap in r²SCAN+rVV10 of a compound with moments on an open d shell can be several times too narrow.", "r²SCAN+rVV10 can choose the wrong magnetic order, or give one to a crystal that really has none."], "caution": "Some of these results are doubtful; see the notes after them.", "structure": {"cell": {"a": 16.595, "b": 9.605, "c": 11.825, "beta": 119.59}, "sites": [["Mn", "4c", 0.25, 0.25, 0], ["C", "8f", 0.044, 0.1622, 0.9503], ["C", "8f", 0.0516, 0.1529, 0.2707], ["C", "8f", 0.104, 0.282, 0.3395], ["C", "8f", 0.0847, 0.3592, 0.4232], ["C", "8f", 0.1098, 0.1744, 0.6998], ["C", "8f", 0.1346, 0.4792, 0.4799], ["C", "8f", 0.1752, 0.3303, 0.3195], ["C", "8f", 0.2206, 0.4527, 0.378], ["N", "8f", 0.0407, 0.1229, 0.5971], ["N", "8f", 0.123, 0.1905, 1.0033], ["N", "8f", 0.178, 0.2119, 0.791], ["N", "8f", 0.2006, 0.4721, 0.9564], ["H", "8f", 0.0612, 0.1354, 0.187], ["H", "8f", 0.0301, 0.328, 0.4429], ["H", "8f", 0.0842, 0.0634, 0.3351], ["H", "8f", 0.1209, 0.5412, 0.5452], ["H", "8f", 0.194, 0.2749, 0.256], ["H", "8f", 0.2742, 0.5053, 0.8606]], "relaxed_in": "r²SCAN+rVV10", "starting_structure": "a measured one from the Crystallography Open Database"}, "values": {"electron_mass_mₑ": 7.7, "electron_masses_by_direction_mₑ": {"along b": 3.4, "at 6° from the normal to the ab plane": 13, "at 6° from a": "over 50"}, "electron_density_of_states_mass_mₑ": 6.0, "effective_density_of_conduction_states_at_300_K_per_cm3": 3.7e+20, "conduction_bottom_at": "zone-boundary point k = (0.5, 0.5, 0)", "distance_to_the_next_conduction_band_of_its_spin_eV": 0.08, "hole_mass_mₑ": "over 50", "hole_masses_by_direction_mₑ": {"at 18° from the normal to the ab plane": "over 50", "along b": "over 50", "at 18° from a": "over 50"}, "hole_density_of_states_mass_mₑ": 17, "effective_density_of_valence_states_at_300_K_per_cm3": 1.7e+21, "valence_top_at": "zone-boundary point k = (1, 0, −0.5)", "distance_to_the_next_valence_band_of_its_spin_eV": 0.3}, "ground_state": {"method": "r²SCAN+rVV10", "program": "dft", "energy_above_hull_meV_per_atom": 234, "magnetic_order": "antiferromagnetic"}, "notes_on_the_results": {"notes": ["The conduction band comes within 0.02 eV of its bottom at the zone-boundary point k = (0.5, 0.5, 0) too.", "Electrons, whose edge lies at the zone-boundary point k = (0.5, 0.5, 0): 3.42 mₑ along b, 12.6 at 6° from the normal to the ab plane and 63 at 6° from a, with a harmonic mean of 7.74. Their band comes within 0.02 eV of that edge at the zone-boundary point k = (0.5, 0.5, 0), where the gap counts as direct. Their density-of-states mass, with all bands and valleys, is 6.01 mₑ. At the edge's own wavevector, the next band of its spin lies 0.25 eV higher. Among the states within 0.1 eV of the edge, that vertical distance falls to about 0.08 eV.", "The valence band comes within 0.02 eV of its top at the zone-boundary point k = (0.5, 0.5, 0) too.", "Holes, whose edge lies at the zone-boundary point k = (1, 0, −0.5): 87 mₑ at 18° from the normal to the ab plane, 410 along b and 1400 at 18° from a, with a harmonic mean of 200. Their band comes within 0.02 eV of that edge at the zone-boundary point k = (0.5, 0.5, 0), where the gap counts as direct. Their density-of-states mass, with all bands and valleys, is 16.8 mₑ. At the edge's own wavevector, the next band of its spin lies 0.32 eV lower. Among the states within 0.1 eV of the edge, that vertical distance falls to about 0.30 eV.", "The gap of these bands, 2.21 eV, is well under HSE06's, 3.82, so their edges may be other states than the real ones, or have other shapes.", "The remaining notes are on the crystal's structure and ground state.", "The crystal's relaxation moved far from the starting structure.", "Its volume ends 8% smaller and its cell's c ends 10% shorter than in the measured structure from which it began. The calculation leaves out thermal and zero-point expansion."], "on_the_method": {"known_error": "We have no test on magnets or on bands as narrow as its electrons' and holes', whose masses depend strongly on the functional, and whose real carriers often hop as small polarons."}}, "run_times": {"this_property": ["r²SCAN+rVV10 single point with band energies, 4 runs (74 atoms, 48 k-points, spin-polarised): from 65 s (bands at 38 k-points) to 3.7 min (bands at 320 k-points) on 16 vCPUs (AMD EPYC), summing to 11 min.", "BoltzTraP2, band interpolation and Boltzmann transport (74 atoms, 12 bands, 272 irreducible k-points): 4 s on 4 vCPUs (Intel Xeon).", "Together these used 2.8 vCPU-hours."]}}